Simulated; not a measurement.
{"step": "CH3CH2OH* → CH3CH2O* + H*", "covered_by": "F*, 12 in the cell, or 11.8 a nm²", "face": "Ru(0001)", "about": "Part of a network of reactions for the thermal atomic layer deposition of Ru on itself. The slab was cut from the crystal at rev-vdW-DF2's lattice (a = 2.711, c = 4.276 Å), and is 6.4 Å thick, with its lowest 50% of atoms held. In rev-vdW-DF2's tests of this slab with Cl, CO and an adatom, a finer k-mesh than the energies' moved an energy of adsorption by up to 0.01 eV (0.5%), a wider cell (where the site was the same) by 0.01 eV (0.6%), and more held layers by 0.07 eV (3.3%), where the percentages are of those energies' mean size.", "method": "Plane-wave PAW DFT in our DFT code. rev-vdW-DF2 made the structures and vibrations, from starts that learned potentials proposed, and r²SCAN+rVV10, optB88-vdW and RPBE are single points on those structures. optB88-vdW is close kin to rev-vdW-DF2, so their agreement shows little. RPBE has no dispersion, so it binds large fragments too weakly, to the slab and to each other. A star marks what is adsorbed. Energies are electronic, with no zero-point energy unless they say so. PET-MAD ran with D3 dispersion. The slab is Ru64, with its lowest 32 atoms held, in a cell of 1.02 nm² by 25 Å, with a dipole correction. Its k-mesh is 2×2 shifted for structures and 3×3 shifted for energies, which are extrapolated from a Gaussian smearing of 0.2 eV. Each energy had a search for lower electronic states. rev-vdW-DF2's also tested for a magnet, and the other methods have spin only where it found one. In a bond or a structure the slab's atoms are marked (s) and the layer's (l), and z is from the slab's highest atom under the layer alone. Atoms count as bonded within 1.22 times the sum of their covalent radii plus 0.1 Å, and hollows of different stacking aren't told apart. Wavenumbers are with the slab held still, so by the reduced mass the stretch of a bond to one of its atoms is too low, by up to about half where that atom is much the lighter. The layer is held still too, so the stretch of a heavy atom's bond to one of its light atoms can be several times too low. The layer's copies are spectators, and whatever the equation names is added to them. Every structure has that same count, which stay whole on the slab but are arranged anew, and its energy is taken against the layer alone, as its own search arranged it, which needn't be the lowest way. What is added can squeeze the spectators into the rest of a small cell, which can cost more than on a wide face at this coverage. Only a metal atom that is added, bare or in a complex, may bond to spectators, and not if one of its ligands is their like. Any other bond to one counts as another species, and so as another step. Whether such a layer would form, or last at a process's temperature, isn't tested here. Each reactant and product is at its lowest found, in a cell of its own with the whole layer.", "the_layer_alone_in_rev-vdW-DF2": {"copies_by_their_bonds": {"F to 3 Ru": 8, "F to 1 Ru": 4}}, "search": "The learned potential PET-MAD began 18 scans and 40 guesses with the bonds half made, tried tops in 80 further arrangements of the spectators, and refined the lowest. DFT tried 3 of its lowest paths, and a lower one may exist. Moves between sites, of the spectators too, are taken to be faster than the step.", "known_errors": ["Against 15 barriers of small molecules on Ru, Rh, Ir and NiAl, derived from measurements (three are those of functionals that match molecular beams, one of them RPBE), the mean absolute error was 0.41 eV (46% of the mean size) in rev-vdW-DF2, 0.50 (55%) in r²SCAN+rVV10, 0.35 (39%) in optB88-vdW and 0.16 (18%) in RPBE. On average rev-vdW-DF2 put the 7 from the gas 0.56 eV (77%) too low, the 5 splittings on the surface 0.29 eV (31%) too low and the 3 recombinations 0.28 eV (22%) too high. In rev-vdW-DF2, 29 differences between them of over 0.2 eV (0.87 on average) were 58% off, and 86% had the right sign. So rev-vdW-DF2 missed our pass mark (0.2 eV and 25%, with differences under 50% off and 85% right in sign). RPBE met it. Trends between faces are barely tested. No measured case had a halogen, a precursor or a large ligand, or was on Mo or a silicide.", "That check is of clean faces. Among spectators only two values were checked, water's binding among O on Ru and CO's barrier to burning among O on Rh (with 0.44 of a layer, against the measured 0.5), and the mean absolute error was 0.18 eV (20% of the mean size) in rev-vdW-DF2, 0.33 (37%) in r²SCAN+rVV10, 0.18 (21%) in optB88-vdW and 0.27 (30%) in RPBE. These are too few for a pass.", "A lower arrangement may exist. A fragment that is no step's reactant has seldom had such a start.", "Of 161 random states and tops on covered faces, a search twice as long from another seed found one lower by over 0.1 eV for 29 (18%), by 1.12 eV at most, and only a higher one for 25. It found one for 1 of the 2 that had none.", "In 14 random cases with no spin in the narrower cells, VASP's r²SCAN+rVV10 gave the saddles' heights over their two ends within 0.008 eV of this program's on average (1.0% of their mean size), and 0.04 eV at worst."], "outcome": "The top is a saddle that was converged on DFT's forces, with a negative curvature along its mode. DFT relaxations from its two sides gave the structures before and after it. Those could stop at 0.05 eV/Å, so either may be a shelf and no true minimum.", "top_above_the_reactants_eV": {"covered": {"rev-vdW-DF2": 2.04, "r²SCAN+rVV10": 2.17, "optB88-vdW": 2.1, "RPBE": 2.13, "range": "0.13 eV, 6% of their mean size (0.13 eV without RPBE)"}, "clean": {"rev-vdW-DF2": 0.72, "r²SCAN+rVV10": 0.77, "optB88-vdW": 0.77, "RPBE": 0.85}}, "top_above_the_free_molecule_eV": {"covered": {"rev-vdW-DF2": 0.48, "r²SCAN+rVV10": 0.52, "optB88-vdW": 0.45, "RPBE": 1.56, "range": "1.11 eV, 148% of their mean size (0.07 eV without RPBE)", "signs": "agree"}, "clean": {"rev-vdW-DF2": -0.12, "r²SCAN+rVV10": -0.25, "optB88-vdW": -0.11, "RPBE": 0.83}}, "top_above_the_products_eV": {"covered": {"rev-vdW-DF2": 1.07, "r²SCAN+rVV10": 1.24, "optB88-vdW": 1.01, "RPBE": 0.77, "range": "0.47 eV, 46% of their mean size (0.23 eV without RPBE)"}, "clean": {"rev-vdW-DF2": 1.47, "r²SCAN+rVV10": 1.6, "optB88-vdW": 1.47, "RPBE": 1.39}}, "reaction_energy_eV": {"covered": {"rev-vdW-DF2": 0.97, "r²SCAN+rVV10": 0.94, "optB88-vdW": 1.09, "RPBE": 1.37, "range": "0.43 eV, 39% of their mean size (0.15 eV without RPBE)", "signs": "agree"}, "clean": {"rev-vdW-DF2": -0.75, "r²SCAN+rVV10": -0.83, "optB88-vdW": -0.7, "RPBE": -0.54}}, "rise_of_the_top_from_the_clean_face_eV": {"rev-vdW-DF2": 0.6, "r²SCAN+rVV10": 0.77, "optB88-vdW": 0.56, "RPBE": 0.73, "range": "0.21 eV, 32% of their mean size (0.21 eV without RPBE)", "signs": "agree"}, "rates": {"about": "By transition-state theory, at kT/h over the highest in free energy of the top and the two sides, with no tunnelling, diffusion or count of equivalent paths. Where two fragments meet, a constant is per site, and is to be multiplied by both coverages. The adsorbate's atoms vibrate harmonically on a rigid slab, with imaginary modes and those under 50 cm⁻¹ raised to that, which understates the entropy of what is loosely bound. They leave out the layer's own vibrations and the entropy of its arrangements.", "°C": [200, 300, 400], "forward": {"rev-vdW-DF2_zero_point_change_to_the_top_eV": -0.23, "rev-vdW-DF2_prefactor_over_the_top_at_300_°C_per_s": "9.6e+12", "log10_rate_constant_per_s": {"rev-vdW-DF2": [-6.4, -3.0, -0.5], "r²SCAN+rVV10": [-7.8, -4.1, -1.5], "optB88-vdW": [-7.0, -3.5, -1.0], "RPBE": [-7.4, -3.8, -1.2], "range": [1.4, 1.1, 1.0], "range_without_RPBE": [1.4, 1.1, 1.0]}}, "backward": {"rev-vdW-DF2_zero_point_change_to_the_top_eV": -0.11, "rev-vdW-DF2_prefactor_over_the_top_at_300_°C_per_s": "5.6e+13", "log10_rate_constant_per_s": {"rev-vdW-DF2": [3.4, 5.3, 6.7], "r²SCAN+rVV10": [1.6, 3.8, 5.4], "optB88-vdW": [4.0, 5.8, 7.1], "RPBE": [6.7, 8.0, 8.9], "range": [5.1, 4.2, 3.5], "range_without_RPBE": [2.4, 2.0, 1.7]}}, "from_the_gas": {"about": "Of an ideal gas that is trapped at every collision, and then either leaves or takes this step, on 15 sites a nm². It assumes a free way to where the path begins, which may be a ready hole in the layer, so the real chance may be orders of magnitude lower.", "collisions_per_site_and_s_at_10_Pa": [12000.0, 11000.0, 10000.0], "log10_chance_per_collision_if_the_way_in_is_free": {"rev-vdW-DF2": [-8.0, -7.2, -6.7], "r²SCAN+rVV10": [-8.4, -7.6, -7.0], "optB88-vdW": [-7.7, -7.0, -6.5], "RPBE": [-19.5, -16.7, -14.8], "range": [11.8, 9.7, 8.3], "range_without_RPBE": [0.7, 0.6, 0.5]}}}, "in_rev-vdW-DF2": {"apart": {"CH3CH2OH*": "O to 1 Ru", "CH3CH2O*": "O to 3 Ru", "H*": "H to 3 Ru"}, "along_the_path": {"before": {"eV_against_the_top_on_the_structures_mesh": -1.99, "parting_O8–H9_Å": 1.01, "bonded": "O to 1 Ru"}, "top": {"eV_against_the_top_on_the_structures_mesh": 0.0, "parting_O8–H9_Å": 1.57, "bonded": "O to 1 Ru; H to 2 Ru"}, "after": {"eV_against_the_top_on_the_structures_mesh": -0.25, "parting_O8–H9_Å": 2.18, "bonded": "O to 1 Ru; H to 3 Ru"}}, "at_the_top": {"bonds_to_the_slab_Å": {"O8–Ru(s)": [1.95], "H9–Ru(s)": [1.8, 1.96]}, "own_bonds_Å": {"C1–H2": 1.1, "C1–H3": 1.1, "C1–H4": 1.1, "C1–C5": 1.51, "C5–H6": 1.1, "C5–H7": 1.1, "C5–O8": 1.44}, "bader_charge_e": -0.06, "bader_charges_e": {"C1": 0.03, "H2": 0.04, "H3": 0.02, "H4": 0.03, "C5": 0.45, "H6": 0.08, "H7": 0.06, "O8": -0.86, "H9": 0.08}, "work_function_eV": {"the_layer_alone": 7.5, "with_it": 6.91}, "wavenumbers_cm-1": "857i 60 88 137 184 208 261 289 517 684 770 859 957 1000 1053 1080 1224 1303 1354 1395 1425 1440 2928 2951 2983 3019 3040", "to_the_nearest_spectators_Å": ["H9–F(l) 2.22", "H7–F(l) 2.47", "H7–F(l) 2.67"], "structure_Å": "C1 0.00 0.00 4.08; H2 -0.70 0.82 4.27; H3 0.45 -0.31 5.04; H4 -0.55 -0.85 3.66; C5 1.11 0.44 3.15; H6 1.69 1.29 3.56; H7 1.82 -0.37 2.92; O8 0.53 0.96 1.95; H9 -0.49 0.05 1.18; Ru(s) 0.76 1.00 0.01; Ru(s) -0.66 -1.33 0.04; F(l) -2.33 1.08 1.87; F(l) 0.71 -2.12 1.57; F(l) 3.50 -1.98 1.60"}}, "run_times": ["a search for a fragment's layers with the learned potential PET-MAD (88 atoms): 1,569 s on 16 vCPUs (AMD EPYC).", "anneals by molecular dynamics, and relaxations with a learned potential, and not DFT (76 atoms): 120 s on one shared H100.", "relaxations with a learned potential, and not DFT (76 atoms): 2 s on one shared H100.", "rev-vdW-DF2 relaxation of a slab in our DFT code, 4 runs (76 atoms): 44 to 110 s each on 16 vCPUs (AMD EPYC).", "rev-vdW-DF2 single point on a slab in our DFT code, with a search for lower electronic states, 4 runs (76 to 85 atoms): 115 to 426 s each on 16 vCPUs (AMD EPYC, Intel Xeon).", "a search for a fragment's poses with the learned potential PET-MAD (73 atoms): 153 s on 16 vCPUs (AMD EPYC).", "a search for a step's saddles with the learned potential PET-MAD, 2 runs (73 to 85 atoms): 774 to 1,933 s each on 16 vCPUs (AMD EPYC, Intel Xeon).", "a search for a fragment's poses among spectators with the learned potential PET-MAD (85 atoms): 318 s on 16 vCPUs (AMD EPYC).", "rev-vdW-DF2 search for a saddle and its ends in our DFT code, with the learned potential PET-MAD choosing the steps (85 atoms): 1,244 s on 16 vCPUs (AMD EPYC).", "r²SCAN+rVV10 single point on a slab in our DFT code, with a search for lower electronic states, 2 runs (76 to 85 atoms): 130 to 247 s each on 16 vCPUs (AMD EPYC).", "optB88-vdW single point on a slab in our DFT code, with a search for lower electronic states, 2 runs (76 to 85 atoms): 129 to 162 s each on 16 vCPUs (Intel Xeon).", "RPBE single point on a slab in our DFT code, with a search for lower electronic states, 2 runs (76 to 85 atoms): 51 to 66 s each on 16 vCPUs (AMD EPYC, Intel Xeon).", "rev-vdW-DF2 force constants of an adsorbate by finite differences in our DFT code, 2 runs (85 atoms): 432 to 886 s each on 16 vCPUs (AMD EPYC, Intel Xeon)."]}